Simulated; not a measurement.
{"formula": "NaAlGe", "space_group": "P4/nmm", "property": "Seebeck coefficient against doping and temperature", "of": {"carriers": "electrons"}, "method": {"name": "Boltzmann equation at a constant relaxation time, on HSE06's bands with spin–orbit coupling, as our own script fitted them to its levels and r²SCAN's", "program": "The DFT code and BoltzTraP2 26.3.1", "known_error": "In our tests on five undoped semimetals at 300 K, it had the wrong sign in two, and missed the measured coefficients by 8 to 79 μV/K, while it gave another, Fe₂VAl, a false gap of about 1 eV. In later tests with the DFT code on ScAs and WSi₂, whose bands overlap by over 1 eV, it had the right signs, and missed their small coefficients by up to 7 μV/K. Our only test on a doped crystal whose bands overlap by over 0.1 eV in r²SCAN was Cu₃SbSe₄, which is really a semiconductor, and there it missed measured coefficients by up to 370 μV/K."}, "notes": ["BoltzTraP2 interpolated the bands from 585 k-points that symmetry leaves distinct, and misses further points near the edges by about 4 meV.", "Each mass is that of one parabolic band with as many electrons and the same conductivity or Seebeck coefficient. Those are of the electrons alone, and count the undoped crystal's own among them.", "While one sign of carrier conducts, the coefficient depends on how the relaxation time changes with energy, and not on its length. The second set of values has scattering in proportion to the density of states, which in doped crystals missed measurements by more, nearly always falling short, and sometimes had the wrong sign. Among undoped semimetals it had the measured sign in CoSi, NbP, NbAs, TaAs and ScAs, but on r²SCAN's bands not in Fe₂VAl.", "Doping only moves the Fermi level in the static crystal's bands, which is crude at 10²¹ per cm³. Phonon drag and polarons are left out, and whether the crystal can be so doped or so heated isn't calculated."], "caution": "Some of these results are doubtful; see the notes after them.", "structure": {"origin_choice": 2, "cell": {"a": 4.144, "c": 7.357}, "sites": [["Na", "2c", 0.25, 0.25, 0.3614], ["Al", "2a", 0.75, 0.25, 0], ["Ge", "2c", 0.25, 0.25, 0.7863]], "relaxed_in": "r²SCAN", "starting_structure": "a measured one from the Crystallography Open Database"}, "values": {"net_doping_per_cm3": [1e+18, 1e+19, 1e+20, 1e+21], "seebeck_coefficient_microvolt_per_K": {"300 K": [31, 30, 19, -27], "600 K": [49, 48, 35, -51], "900 K": [53, 51, 38, -72]}, "seebeck_coefficient_with_scattering_by_density_of_states_microvolt_per_K": {"300 K": [-47, -49, -63, 20], "600 K": [-60, -60, -63, 19], "900 K": [-48, -48, -48, 11]}, "seebeck_coefficient_by_axis_microvolt_per_K": {"a": {"300 K": [30, 29, 18, -26], "600 K": [49, 48, 34, -49], "900 K": [52, 51, 38, -68]}, "c": {"300 K": [64, 66, 83, -152], "600 K": [94, 95, 111, -205], "900 K": [83, 83, 82, -229]}}, "conductivity_over_relaxation_time_1e18_per_ohm_m_s": {"300 K": [38, 38, 36, 75], "600 K": [44, 43, 41, 76], "900 K": [49, 49, 47, 77]}, "conductivity_over_relaxation_time_by_axis_1e18_per_ohm_m_s": {"a": {"300 K": [56, 56, 52, 110], "600 K": [64, 64, 60, 110], "900 K": [73, 73, 69, 110]}, "c": {"300 K": [2.2, 2.1, 1.7, 2.5], "600 K": [1.8, 1.8, 1.5, 3.6], "900 K": [1.6, 1.6, 1.4, 4.9]}}, "undoped_seebeck_coefficient_microvolt_per_K": {"300 K": 31, "600 K": 49, "900 K": 53}, "undoped_seebeck_coefficient_with_scattering_by_density_of_states_microvolt_per_K": {"300 K": -47, "600 K": -60, "900 K": -48}, "undoped_seebeck_coefficient_by_axis_microvolt_per_K": {"a": {"300 K": 30, "600 K": 49, "900 K": 52}, "c": {"300 K": 64, "600 K": 94, "900 K": 83}}, "undoped_conductivity_over_relaxation_time_1e18_per_ohm_m_s": {"300 K": 38, "600 K": 44, "900 K": 49}, "undoped_conductivity_over_relaxation_time_by_axis_1e18_per_ohm_m_s": {"a": {"300 K": 56, "600 K": 64, "900 K": 73}, "c": {"300 K": 2.2, "600 K": 1.8, "900 K": 1.6}}, "undoped_carriers_of_each_sign_per_cm3": {"300 K": 1.4e+20, "600 K": 1.8e+20, "900 K": 2.3e+20}, "fermi_level_above_the_conduction_band_bottom_eV": {"300 K": [0.1, 0.1, 0.12, 0.55], "600 K": [0.12, 0.12, 0.14, 0.53], "900 K": [0.14, 0.14, 0.17, 0.51]}, "conductivity_mass_in_electron_masses": {"300 K": [0.18, 0.18, 0.19, 0.38], "600 K": [0.22, 0.22, 0.23, 0.37], "900 K": [0.26, 0.26, 0.27, 0.37]}, "seebeck_mass_in_electron_masses": {"300 K": [0.56, 0.55, 0.48, 0.9], "600 K": [0.45, 0.45, 0.41, 0.87], "900 K": [0.42, 0.42, 0.41, 0.85]}, "highest_power_factor_over_relaxation_time_1e10_W_per_m_K2_s": {"300 K": 5.4, "600 K": 20, "900 K": 40}, "doping_at_that_power_factor_per_cm3": {"300 K": 1e+21, "600 K": 1e+21, "900 K": 1e+21}, "seebeck_coefficient_at_that_power_factor_microvolt_per_K": {"300 K": -27, "600 K": -51, "900 K": -72}, "overlap_of_these_bands_eV": 0.15}, "ground_state": {"method": "r²SCAN", "program": "dft", "energy_above_hull_meV_per_atom": 0, "magnetic_order": "none"}, "notes_on_the_results": {"notes": ["The bands are r²SCAN's, corrected by a fit to HSE06's own levels at 50 k-points. Near the edges the fit misses a point that is left out of it by about 6 meV, on average.", "The bands have an overlap of 0.15 eV, against an overlap of 0.14 eV in r²SCAN with spin–orbit coupling. A narrow gap or an overlap can change much with the method, and these results with it.", "Within 0.3 eV of their bottom, the conduction bands have minima at a point near k = (0.03, 0.03, 0.5) (4 valleys). Here k is in the reciprocal axes of the conventional cell. Valleys with a barrier of under 15 meV between them count as one.", "If the real crystal has a gap, even HSE06 may leave it too narrow or closed, since the structure was relaxed without one, which can move the bonds that set it.", "The undoped crystal's own electrons and holes change the coefficient by 10 μV/K or more up to 10²⁰ per cm³ at 300 K, up to 10²⁰ at 600 K and up to 10²⁰ at 900 K, and the second set's often at heavier doping and lower temperature too. Those values, of which some even have their sign reversed, hang on the overlap, and on giving electrons and holes the same relaxation time.", "The undoped values hang on the overlap, and the coefficient above all on the assumption that electrons and holes have the same relaxation time. At 300, 600 and 900 K the two sets disagree even in its sign, so the bands alone don't settle it.", "The values without an axis are for grains of all orientations side by side. It can conduct under 5% as well along c as it does at best, so the coefficient there is of little use, and a few carriers of the other sign can set it.", "The highest power factor is sought among the dopings of 10¹⁷ to 10²¹ per cm³ that give the coefficient the carriers' own sign, and leave the Fermi level within 0.5 eV of the overlap. At 300, 600 and 900 K it is still rising at one of those limits. At 300, 600 and 900 K its coefficient is under 100 μV/K in size, so the carriers' own conduction of heat would leave a poor thermoelectric.", "The remaining notes are on the crystal's structure and ground state.", "The ground state's bands, in r²SCAN, touch or overlap only slightly, and that functional can close a real gap."]}, "run_times": {"this_property": ["r²SCAN+SOC single point with band energies, 8 runs (6 atoms, 392 k-points): from 6 s (bands at 4 k-points) to 23 s (bands at 43 k-points) on 16 vCPUs (Intel Xeon), summing to 2.1 min.", "Gaussian-process model of a hybrid's correction to the bands, 3 runs: 1 to 2 s each on 4 vCPUs (AMD EPYC), summing to 4 s.", "HSE06+SOC single point with band energies, 2 runs (6 atoms, 75 k-points, light settings): 66 s (bands at 21 k-points) and 75 s (bands at 17 k-points) on 16 vCPUs (Intel Xeon).", "BoltzTraP2, band interpolation and Boltzmann transport (6 atoms, 5 bands, 585 irreducible k-points): 16 s on 4 vCPUs (AMD EPYC).", "BoltzTraP2, band interpolation and search for valleys (6 atoms, 5 bands, 585 irreducible k-points): 16 s on 4 vCPUs (AMD EPYC).", "Together these used 74 vCPU-minutes."]}}